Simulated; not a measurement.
{"formula": "PbHgI2", "space_group": "R3m", "property": "refractive index and optical absorption", "method": {"name": "r²SCAN with spin–orbit coupling, by independent particles, with the shift that would give HSE06's gap without the coupling, and without excitons, local fields or phonons", "program": "dft", "known_error": "In our tests it missed 15 measured gaps of compounds of Tl, Pb or Bi by 0.4 eV on average, mostly too low, and eight refractive indices were 4% too high."}, "notes": ["Each transition is smeared by 0.1 eV, which limits how well an onset is placed.", "In our tests on five halides of Tl or Pb, HSE06's gap with the coupling was 0.4 to 1.0 eV narrower than the measured one.", "The remaining notes are on the crystal's structure and ground state.", "Without spin–orbit coupling, the gap in r²SCAN+rVV10 of a halide of Tl or Pb is typically about 10% too narrow.", "With spin–orbit coupling a gap in r²SCAN+rVV10 is usually too narrow, so it needn't be nearer the real one than the gap without."], "caution": "Some of these results are doubtful; see the notes after them.", "values": {"refractive_index_at_long_wavelengths": 2.63, "electronic_permittivity": 6.92, "refractive_index_at_589_nm": 3.1, "refractive_index_at_589_nm_by_polarisation": {"across c": 3.05, "along c": 3.2}, "birefringence_at_long_wavelengths": 0.075, "birefringence_at_589_nm": 0.155, "abbe_number": null, "onset_of_direct_absorption_at_1_per_μm_eV": 1.68, "onset_above_band_gap_eV": 0.12, "onset_of_direct_absorption_at_10_per_μm_eV": 2.55, "direct_absorption_at_589_nm_per_μm": 3.1, "efficiency_of_an_ideal_solar_cell_0.5_μm_thick_by_direct_absorption_percent": 26.7}, "structure": {"cell": {"a": 4.488, "c": 28.693}, "sites": [["Pb", "3a", 0, 0, 0], ["Hg", "3a", 0, 0, 0.1669], ["I", "3a", 0, 0, 0.4004], ["I", "3a", 0, 0, 0.5995]], "relaxed_in": "r²SCAN+rVV10", "starting_structure": "a calculated one from the Alexandria database"}, "ground_state": {"method": "r²SCAN+rVV10", "program": "dft", "energy_above_hull_meV_per_atom": 99, "magnetic_order": "none"}, "notes_on_the_results": {"notes": ["Every transition is moved up by 0.20 eV, which without the coupling would make the least direct gap 2.32 eV, as in HSE06. The coupling narrows r²SCAN's least direct gap by 0.76 eV, to 1.36 eV, which the shift makes 1.56 eV. It narrows r²SCAN's band gap by 0.76 eV, and the same change turns the 2.32 eV in HSE06 into 1.56 eV.", "The absorption at 589 nm is rough: near that height above the edge, a sum on this k-mesh without the coupling is up to 60% off the converged absorption. The absorption that is given below without the coupling is the converged one.", "Some polarisation reaches 1 per μm at 1.64 eV, and at 1.91 eV all of them do, a spread of 0.26 eV. By axis, it is first reached at 1.64 eV across c and 1.91 eV along c.", "Up to 9 eV, the mean ε₂, smoothed by 0.1 eV, has peaks of 8.7 at 3.0 eV and 11 at 4.0 eV.", "Light of 589 nm lies above the direct gap, so the index there is the real part of a complex one, which we haven't tested and which can change fast with the wavelength. The mean index rises by 0.4999 from 656 to 486 nm, for an Abbe number of 4.2, which doesn't count, since the crystal absorbs at or near those wavelengths.", "Sunlight (AM1.5G) offers 26.9 mA/cm² above the band gap of 1.56 eV, of which a film 500 nm thick on a mirror, with no reflection at its front, absorbs 23.1. With only the radiative loss of a perfect absorber with that gap, a film's efficiency would be 26.7%.", "Without the coupling, by the same functional and shift, absorption would reach 1 per μm at 2.74 eV, which is 0.42 eV above its band gap of 2.32 eV; the spread between polarisations would be 0.47 eV; the index at 589 nm would be 2.77; a film's efficiency would be 9.5%.", "The remaining notes are on the crystal's structure and ground state.", "The crystal's strongest bonds, judged by their lengths, formed layers before its relaxation, and now form a three-dimensional network."]}, "run_times": {"this_property": ["r²SCAN single point, 2 runs (4 atoms): 8 s (50 k-points) and 18 s (338 k-points) on 4 vCPUs (Intel Xeon).", "r²SCAN single point with band energies, 2 runs (4 atoms, 50 k-points): 10 s (bands at 7 k-points) and 17 s (bands at 48 k-points) on 4 vCPUs (Intel Xeon).", "HSE06 single point with band energies (4 atoms, 50 k-points, bands at 2 k-points): 17 s on 16 vCPUs (Intel Xeon).", "r²SCAN+SOC single point with band energies (4 atoms, 50 k-points, with a search for the band edges over many further k-points): 15 s on 16 vCPUs (Intel Xeon).", "r²SCAN+SOC single point with independent-particle optics (4 atoms, 100 k-points, 12,500-point k-mesh for the optics, 126 bands): 7.6 min on 16 vCPUs (Intel Xeon).", "r²SCAN single point with independent-particle optics (4 atoms, 100 k-points, 12,500-point k-mesh for the optics, 63 bands): 2.1 min on 16 vCPUs (Intel Xeon).", "r²SCAN single point with independent-particle optics (4 atoms, 100 k-points, 63 bands, k·p interpolation between the k-points): 53 s on 4 vCPUs (Intel Xeon).", "Together these used 2.9 vCPU-hours."]}}